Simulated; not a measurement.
{"formula": "CaMoO4", "space_group": "I4_1/a", "property": "the optical frequencies, with the atoms that move in each", "method": {"name": "lattice dynamics at Γ, starting from the crystal as relaxed in HSE06", "program": "our DFT code", "run_in": "HSE06", "as_run": ["Our DFT code calculated the vibrations at Γ by perturbation theory in HSE06, for the relaxed crystal. The force constants come from a coarser k-mesh than usual, and are corrected by the change that r²SCAN shows between the two."], "in_general": "The harmonic frequencies at the zone centre of the primitive cell are calculated in the ground state's own method and magnetic order, for a metal or an insulator. They leave out the longitudinal shift, anharmonicity and the rest of the zone, so they can't show that a crystal is stable. Against 15 or more crystals' measurements, r²SCAN's and HSE06's highest frequency was typically 2 or 3% off, more if soft. Our DFT code gives the force constants, or VASP the forces on displaced atoms, from which our own scripts take them. The scripts impose the crystal's symmetry and the acoustic sum rule, and find the modes."}, "notes": ["Our DFT code calculated the vibrations at Γ by perturbation theory in HSE06, for the relaxed crystal. The force constants come from a coarser k-mesh than usual, and are corrected by the change that r²SCAN shows between the two."], "structure": {"origin_choice": 2, "cell": {"a": 5.24, "c": 11.464}, "sites": [["Ca", "4a", 0, 0.25, 0.125], ["Mo", "4b", 0, 0.25, 0.625], ["O", "16f", 0.1461, 0.0083, 0.7085]], "relaxed_in": "HSE06", "starting_structure": "a measured one from the Crystallography Open Database"}, "values": {"lowest_optical_vibration_at_Γ_in_cm⁻¹": 114, "highest_vibration_at_Γ_without_the_longitudinal_shift_in_cm⁻¹": 927}, "notes_on_the_results": {"notes": ["Optical vibrations at Γ in cm⁻¹, each with the element that has the largest share of its kinetic energy: 114 (73% Mo), 143 (×2, 61% Mo), 153 (×2, 97% O), 179 (74% Ca), 179 (×2, 90% Ca), 188 (×2, 78% Ca), 200 (94% Ca), 205 (100% O), 256 (84% O), 260 (×2, 92% O), 269 (100% O), 315 (×2, 85% O), 325 (100% O), 326 (98% O), 401 (95% O), 406 (×2, 93% O), 424 (100% O), 429 (97% O), 793 (82% O), 812 (×2, 79% O), 815 (×2, 77% O), 871 (78% O), 926 (100% O), 927 (100% O). In a polar crystal these are the transverse frequencies.", "Each element's frequency in cm⁻¹, if one of its atoms moved in every primitive cell, all in step, with the other atoms held, as a root mean square over sites and directions: Ca 183, Mo 407 and O 518. The root mean square of all the frequencies at Γ, with the three acoustic ones as zero, is 461 cm⁻¹."]}, "run_times": {"this_calculation": ["Our DFT code, HSE06 DFPT Γ-point phonons with their ground state (12 atoms, 32 k-points): 4.2 min on 16 vCPUs (Intel Xeon).", "Our DFT code, r²SCAN DFPT Γ-point phonons with their ground state, 2 runs (12 atoms): 77 s (32 k-points) and 2.5 min (75 k-points) on 16 vCPUs (Intel Xeon).", "Together these used 2.1 vCPU-hours."]}}